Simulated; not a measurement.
{"formula": "NaCaPuCl6", "space_group": "P-31c", "property": "refractive index and optical absorption", "method": {"name": "r²SCAN+rVV10 by independent particles, moved to HSE06's gap, without excitons, local fields, phonons or spin–orbit coupling", "program": "dft", "known_error": "We have no test on magnets, and in our tests on 54 other crystals with direct gaps over 1.2 eV, it missed the refractive index measured below the gap by 3% on average."}, "notes": ["Spin–orbit coupling, which is left out, splits a partly filled f shell, and may change the gap and this spectrum markedly.", "The onsets share the error of HSE06's gap. We have no test on such magnets, and in our tests on four magnetic dioxides of actinides HSE06 missed the measured gap by 0.3 eV on average.", "The remaining notes are on the crystal's structure and ground state.", "A partly filled 5f shell has several states in r²SCAN, and a calculation can end in one that is up to 0.1 eV per atom above the lowest, with another gap and another ranking of the magnetic orders.", "r²SCAN puts the filled 5f levels of plutonium too high and the empty ones too low, so the real gap may be much wider than r²SCAN's, as it was by 1.5 to 2 eV in our tests of three dioxides.", "With spin–orbit coupling a gap in r²SCAN+rVV10 is usually too narrow, so it needn't be nearer the real one than the gap without.", "r²SCAN+rVV10 can choose the wrong magnetic order, or give one to a crystal that really has none."], "caution": "Some of these results are doubtful; see the notes after them.", "values": {"refractive_index_at_long_wavelengths": 1.65, "electronic_permittivity": 2.72, "refractive_index_at_589_nm": 1.67, "refractive_index_at_589_nm_by_polarisation": {"across c": 1.68, "along c": 1.64}, "birefringence_at_long_wavelengths": 0.035, "birefringence_at_589_nm": 0.038, "abbe_number": 53, "onset_of_direct_absorption_at_1_per_μm_eV": 5.82, "onset_above_band_gap_eV": 2.15, "onset_of_direct_absorption_at_10_per_μm_eV": 6.13, "direct_absorption_at_589_nm_per_μm": 0, "efficiency_of_an_ideal_solar_cell_0.5_μm_thick_by_direct_absorption_percent": 0.1}, "structure": {"cell": {"a": 6.993, "c": 11.846}, "sites": [["Na", "2b", 0, 0, 0], ["Ca", "2c", "1/3", "2/3", 0.25], ["Pu", "2d", "2/3", "1/3", 0.25], ["Cl", "12i", -0.0002, 0.3437, 0.626]], "relaxed_in": "r²SCAN+rVV10", "starting_structure": "a calculated one from the Alexandria database"}, "ground_state": {"method": "r²SCAN+rVV10", "program": "dft", "energy_above_hull_meV_per_atom": 42, "magnetic_order": "ferromagnetic", "kind_of_order_is_decided_in_this_method": false}, "notes_on_the_results": {"notes": ["Every transition is moved up by 2.56 eV, which makes the least direct gap 3.69 eV, as in HSE06. The band gap in HSE06 is 3.67 eV, and without phonons nothing is absorbed between the two.", "The transition across r²SCAN+rVV10's least direct gap, at L, is forbidden or nearly so: its Kane energy 2|p|²/m is under 0.01 eV. No transition at that point up to 3.0 eV higher has a mean Kane energy of 1 eV.", "Direct absorption that is under 1 per μm, but can still matter in a thick piece, begins at the least direct gap of 3.69 eV.", "The polarisations' onsets lie close together: their spread, from where one reaches 1 per μm to where all do, is 0.04 eV.", "Up to 11 eV, the mean ε₂, smoothed by 0.1 eV, has peaks of 0.94 at 6.3 eV, 0.99 at 6.9 eV and 3.1 at 9.8 eV.", "The shift exceeds the gap that it corrects, so the strength of the absorption near the edge is uncertain. Where that absorption is strong, the index is uncertain too, even at long wavelengths. In a magnet one shift for all transitions is crude, and those within an ion's own shell, which colour many such crystals, are missing. Its magnetic order, with its orbitals, has less symmetry than the given structure, and so adds to any difference between polarisations. Domains, or warmth, would average that part out. With Pu, spin–orbit coupling could lower the edge by anything from almost nothing to about 1.2 eV, and no value from this spectrum is corrected for that. If p, d or f levels of Pu form a band edge, spin–orbit coupling mixes them, which can brighten a weak or forbidden transition, though not one that parity forbids. r²SCAN+rVV10 misplaces the f levels of Pu, so the transitions from or to them are unreliable.", "The remaining notes are on the crystal's structure and ground state.", "The ground state's moments on plutonium are the spins alone, without the orbital moments that spin–orbit coupling brings. The real moments on plutonium, and their order, may be quite different, or they may vanish.", "The magnetic order is undecided, since the lowest states are too close to rank with confidence.", "A distortion to a lower symmetry strains the crystal by up to 0.5% and shifts atoms by up to 0.01 Å, which is averaged out in the structure that is given."]}, "run_times": {"this_property": ["HSE06 single point with band energies (18 atoms, 18 k-points, bands at 5 k-points, spin-polarised): 5.8 min on 16 vCPUs (AMD EPYC).", "HSE06 single point with band energies (18 atoms, 18 k-points, bands at 5 k-points, spin-polarised): 8.4 min on 32 vCPUs (Intel Xeon).", "PBEsol+U single point, 2 runs (18 atoms, 8 k-points, spin-polarised): 39 to 81 s each on 4 vCPUs (Intel Xeon).", "PBEsol+U search for the lowest filling of the orbitals (18 atoms, 8 k-points, spin-polarised, light settings): 3.4 min on 4 vCPUs (Intel Xeon).", "r²SCAN+rVV10 single point with independent-particle optics, 2 runs (18 atoms, 81 k-points, spin-polarised): 64 s (1 k-point for the optics, 62 empty bands) and 33 min (124 empty bands, k·p interpolation between the k-points) on 16 vCPUs.", "Together these used 15 vCPU-hours."]}}